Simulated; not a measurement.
{"formula": "Bi3SiO7", "space_group": "P6_3", "property": "relaxed structure and formation energy", "method": {"name": "r²SCAN", "program": "dft", "known_error": "On oxides and halides in our tests, it missed measured formation enthalpies by 0.07 eV per atom and volumes by 1% on average. Its competing phases and elements may have used any of our builds. Put on one zero, their energies agreed within 0.13 meV per atom in nine of ten, but about one magnetic run in fifty ended in another state."}, "notes": ["A learned potential took the relaxation's first steps, and DFT finished it. No distortion of lower symmetry was looked for, except any that an order of spins or orbitals brings, so the crystal may be unstable against one.", "The values with spin–orbit coupling rest on a further run, with no atom moved and the spins started along c. All the others leave it out. In our tests on four compounds of Pb, formation energies lay 0.12 eV per atom below measured enthalpies on average without the coupling, and 0.03 below with it.", "The hull is built from a list of measured and predicted phases of these elements, in the same method. Most of those were relaxed by a learned potential and then loosely by DFT, which in a few left the potential's cell as it was.", "Without spin–orbit coupling, which lowers free atoms of Tl, Pb, Bi and Po, the cohesive energy is too high.", "The states at the Fermi level are averaged over about 0.1 eV.", "A label such as O1 counts that element's sites, in the structure's order.", "The formation energy is relative to rhombohedral Bi, diamond Si and O₂ molecules.", "Our list of phases has no other structure of this formula, so none was compared.", "The relaxed crystal is itself among the listed phases, one from the Materials Project.", "Without a U, r²SCAN can turn an insulating oxide or halide with moments into a metal.", "r²SCAN can give a metal moments that are too large, or that the real one lacks, and can choose the wrong order."], "caution": "Some of these results are doubtful; see the notes after them.", "structure": {"cell": {"a": 8.126, "c": 5.351}, "sites": [["Bi", "6c", 0.0973, 0.3429, 0], ["Si", "2b", "1/3", "2/3", 0.5251], ["O", "2b", "1/3", "2/3", 0.2198], ["O", "6c", 0.0841, 0.2425, 0.3739], ["O", "6c", 0.1205, 0.5891, 0.6467]], "relaxed_in": "r²SCAN", "before_relaxation": {"source": "a calculated one from the Materials Project", "space_group": "P6_3", "cell": {"a": 8.243, "c": 5.352}, "sites": [["Bi", "6c", 0.0964, 0.3428, 0], ["Si", "2b", "1/3", "2/3", 0.5302], ["O", "2b", "1/3", "2/3", 0.2214], ["O", "6c", 0.0824, 0.2443, 0.3821], ["O", "6c", 0.1224, 0.5909, 0.6559]]}}, "values": {"formation_energy_eV_per_atom": -1.648, "energy_above_hull_meV_per_atom": 105, "cohesive_energy_eV_per_atom": 4.5, "band_gap_eV": 0.0, "states_at_fermi_level_per_eV_per_atom": 0.25, "unenhanced_sommerfeld_coefficient_mJ_per_K2_per_mol_of_atoms": 0.59, "density_g_per_cm3": 8.32, "volume_Å3_per_atom": 13.91, "magnetic_order": "ferromagnetic", "kind_of_order_is_decided_in_this_method": false, "net_moment_μB_per_formula_unit": 1.0, "formation_energy_with_spin_orbit_eV_per_atom": -1.519, "band_gap_with_spin_orbit_eV": 0.0, "states_at_fermi_level_with_spin_orbit_per_eV_per_atom": 0.26, "dimensions_of_bonding": 3, "is_polar": true, "nearest_neighbours_Å": {"Si–O": 1.63, "Bi–O": 2.14}, "neighbours": {"Bi": "7 O at 2.14 to 2.92 Å [1 more O at 3.44 Å]", "Si": "4 O (1 at 1.63 and 3 at 1.65 Å) [SiO₄ tetrahedron, angles 105 to 113°]", "O1": "1 Si at 1.63 Å and 3 Bi at 2.63 Å", "O2": "3 Bi (1 at 2.14, 1 at 2.20 and 1 at 2.42 Å)", "O3": "1 Si at 1.65 Å and 3 Bi (1 at 2.24, 1 at 2.69 and 1 at 2.92 Å)"}, "shortest_distances_of_other_pairs_Å": {"Bi–Si": 3.46, "Bi–Bi": 3.65}, "lowest_mixture_of_other_formulas": [{"formula": "Bi4Si3O12", "space_group": "I-43d", "share_of_atoms": 0.576, "formation_energy_eV_per_atom": -2.179, "structure_is_from": "the Materials Project"}, {"formula": "Bi4O7", "space_group": "P-1", "share_of_atoms": 0.333, "formation_energy_eV_per_atom": -1.197, "structure_is_from": "the Materials Project"}, {"formula": "BiO2", "space_group": "C2/c", "share_of_atoms": 0.091, "formation_energy_eV_per_atom": -1.1, "structure_is_from": "the Materials Project"}], "energy_above_that_mixture_meV_per_atom": 105}, "notes_on_the_results": {"notes": ["Through its 7 O, Bi shares edges with 4 Bi and 1 Si, and corners with 6 Bi and 2 Si. Through its 4 O, Si shares edges with 3 Bi, and corners with 6 Bi.", "The magnetic order is undecided, since a rougher run with opposed spins, which are slight within the atomic spheres, ended near or below parallel spins and wasn't followed up.", "Its Fermi level lies about 0.3 eV below a gap of about 3.4 eV, with 2 holes between them for every 22 atoms.", "By the formula's charges, its Bi has a partly filled s shell, so in the real crystal those ions may split into two valences, and have no moments. In our tests the lowest forms of BaBiO₃, SrBiO₃ and BiO₂ had two Bi sites and no moments."]}, "run_times": {"relaxation_and_ground_state": ["The learned potential PET-MAD, first guess at the structure, which DFT may not use (22 atoms): 12 s on 4 vCPUs (Intel Xeon).", "r²SCAN single point, 11 runs: from 10 s (22 atoms, 96 k-points, light settings) to 2.7 min (44 atoms, 48 k-points, spin-polarised, light settings) on 4 vCPUs, summing to 9.8 min.", "r²SCAN single point (22 atoms, 96 k-points, spin-polarised, light settings): 55 s on 16 vCPUs (AMD EPYC).", "r²SCAN relaxation, 2 runs (22 atoms, 175 k-points): 41 s (6 steps) and 69 s (spin-polarised, 7 steps) on 4 vCPUs.", "r²SCAN single point with band energies (22 atoms, 324 k-points, bands at 96 k-points, spin-polarised): 57 s on 16 vCPUs (AMD EPYC).", "r²SCAN single point with band energies, 2 runs (22 atoms, 324 k-points, spin-polarised): 2.6 min (bands at 56 k-points) and 6.0 min (bands at 68 k-points) on 4 vCPUs (Intel Xeon).", "r²SCAN single point with density of states (22 atoms, 96 k-points, 768-point k-mesh for the density of states, spin-polarised): 43 s on 4 vCPUs (AMD EPYC 9R05).", "r²SCAN+SOC single point with density of states (22 atoms, 96 k-points, 768-point k-mesh for the density of states): 73 s on 16 vCPUs (AMD EPYC).", "Together these used 2.2 vCPU-hours."]}}